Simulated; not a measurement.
{"formula": "Na5Tm4Si4O16F", "space_group": "I-4", "property": "dielectric response", "method": {"name": "r²SCAN perturbation theory, at 0 K", "program": "our DFT code", "known_error": "In our tests against measurements, in r²SCAN, electronic permittivities of main-group and closed-shell compounds were typically 4% too high (65 crystals), and static ones under 20 were 4% off (85, mostly measured at room temperature); in oxides with 4f in the core, three electronic ones were within 7% and four static ones under 30 were 1 to 22% off."}, "notes": ["The indices and the reflectance, at normal incidence, hold well below the gap and above the vibrations, and the polarisability is by Clausius and Mossotti's relation. A single permittivity is a mean over directions, and the single index and the reflectance follow from the mean electronic permittivity. The principal indices are listed lowest first, and the birefringence is their spread.", "Tensors have x along a and y in the plane of a and b, and a Born tensor is that of the atom at its site's listed position, with a row for each direction of the field. An element's sites are numbered in the structure's order.", "The listed frequencies are harmonic, at Γ and transverse, with each degenerate set given once. Stability away from Γ wasn't calculated.", "The static permittivity is for a cell that keeps its shape, so it leaves out any part from a piezoelectric strain.", "The remaining notes are on the crystal's structure and ground state.", "Tm is calculated as trivalent, with its 4f electrons held in the core, so their moment and levels are left out. Its PAW file is pslibrary's, regenerated with an added f projector that was set by agreement with VASP.", "Tm's empty 4f level may really lie below the conduction band, and narrow the gap.", "The gap in r²SCAN is usually too narrow, unless a real 4f level lies inside it."], "structure": {"cell": {"a": 11.402, "c": 5.354}, "sites": [["Na", "2a", 0, 0, 0], ["Na", "8g", 0.0894, 0.3949, 0.4917], ["Tm", "8g", 0.115, 0.8187, 0.4755], ["Si", "8g", 0.1045, 0.2468, 0.9883], ["O", "8g", 0.0329, 0.205, 0.7405], ["O", "8g", 0.0489, 0.1851, 0.2347], ["O", "8g", 0.1112, 0.3886, 0.0151], ["O", "8g", 0.204, 0.7617, 0.0724], ["F", "2b", 0, 0, 0.5]], "relaxed_in": "r²SCAN", "starting_structure": "a calculated one from the Materials Project"}, "values": {"static_permittivity": 11.3, "electronic_permittivity": 2.95, "ionic_permittivity": 8.39, "refractive_index": 1.72, "principal_refractive_indices": [1.712, 1.712, 1.726], "birefringence": 0.014, "reflectance_below_the_gap": 0.07, "electronic_polarisability_Å3_per_formula_unit": 32.7, "static_permittivity_tensor": [[9.66, 0, 0], [0, 9.66, 0], [0, 0, 14.7]], "electronic_permittivity_tensor": [[2.93, 0, 0], [0, 2.93, 0], [0, 0, 2.98]], "born_charges_e": [{"site": "Na1", "mean": 1.11, "tensor": [[1.1, 0.02, 0], [-0.02, 1.1, 0], [0, 0, 1.12]]}, {"site": "Na2", "mean": 1.12, "tensor": [[1.14, 0.05, 0], [0.07, 1.15, 0.01], [-0.01, 0.01, 1.07]]}, {"site": "Tm", "mean": 3.64, "tensor": [[3.97, -0.16, -0.16], [-0.14, 3.41, -0.02], [-0.05, -0.04, 3.55]]}, {"site": "Si", "mean": 2.94, "tensor": [[2.79, 0.44, -0.03], [0.38, 2.67, 0.07], [-0.08, 0.03, 3.36]]}, {"site": "O1", "mean": -1.99, "tensor": [[-2.26, -0.05, -0.52], [-0.07, -1.35, -0.4], [-0.48, -0.39, -2.37]]}, {"site": "O2", "mean": -1.98, "tensor": [[-2.13, -0.14, 0.36], [-0.08, -1.38, 0.41], [0.37, 0.43, -2.42]]}, {"site": "O3", "mean": -1.76, "tensor": [[-1.86, -0.15, -0.02], [-0.14, -2.09, -0.07], [-0.01, -0.09, -1.35]]}, {"site": "O4", "mean": -1.9, "tensor": [[-1.81, 0.24, 0.33], [0.2, -2.0, 0.04], [0.36, 0.01, -1.89]]}, {"site": "F", "mean": -1.4, "tensor": [[-1.63, -0.06, 0], [0.06, -1.63, 0], [0, 0, -0.93]]}], "infrared_active_frequencies_cm-1": [89, 90, 102, 113, 120, 130, 153, 162, 164, 174, 180, 186, 195, 203, 217, 223, 235, 238, 249, 250, 274, 277, 283, 312, 322, 331, 385, 395, 419, 447, 492, 509, 526, 541, 572, 575, 870, 878, 907, 918, 938, 940, 975, 983], "permittivity_that_each_adds": [0.08, 0.07, 0.98, 0.03, 0.58, 0.05, 0.0, 0.19, 0.06, 0.96, 0.3, 0.03, 1.26, 0.73, 0.14, 0.05, 0.64, 0.08, 0.24, 0.0, 0.75, 0.2, 0.0, 0.02, 0.0, 0.01, 0.0, 0.0, 0.0, 0.0, 0.03, 0.26, 0.04, 0.07, 0.0, 0.01, 0.01, 0.04, 0.11, 0.08, 0.14, 0.05, 0.09, 0.0], "other_optical_frequencies_cm-1": [104, 110, 131, 155, 159, 184, 186, 221, 250, 259, 283, 305, 387, 424, 496, 523, 553, 868, 914, 932, 986], "highest_polar_longitudinal_frequency_cm-1": 1042}, "ground_state": {"method": "r²SCAN", "program": "our DFT code", "energy_above_hull_meV_per_atom": 7, "magnetic_order_without_4f_moments": "none"}, "notes_on_the_results": {"notes": ["Of the 8.39 that the ions add to the mean permittivity, 1.26 comes from the vibration at 195 cm⁻¹ (kinetic energy 63% O and 23% Tm), 0.98 from that at 102 cm⁻¹ (53% Na and 36% Tm) and 0.96 from that at 174 cm⁻¹ (47% Na, 24% O, 14% F and 13% Tm). The polar vibrations' mean frequency, weighted by what each adds and taken over inverse squares, is 170 cm⁻¹.", "The lowest optical vibration's kinetic energy is 63% Na and 26% Tm, and the highest one's 58% O and 42% Si."]}, "run_times": {"this_property": ["Our DFT code, r²SCAN DFPT Γ-point phonons, permittivity and Born charges with their ground state (30 atoms, 24 k-points): 18 min on 16 vCPUs (Intel Xeon)."]}}